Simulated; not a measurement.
{"formula": "La3P2", "space_group": "P-3m1", "property": "one free layer's structure and bands, and the energy to peel it off the crystal", "method": {"name": "r²SCAN+rVV10", "program": "dft", "known_error": "Layers with moments or a Hubbard U are all but untested against measurement, and in our tests of r²SCAN+rVV10 on others its exfoliation energies lay within the wide scatter of measurements for three crystals and 35% under the one measurement for a fourth, and of gapless layers only graphene has been compared, whose work function it put 0.3 eV too low."}, "notes": ["The layer's values leave out spin–orbit coupling.", "r²SCAN can give a metal moments that the real one lacks, so the layer's may be false, and so may the bands that it has with them.", "The layer was relaxed with about 14 Å of vacuum between its images, keeping its symmetry, and wasn't tested for distortions or unstable vibrations. Its cell is converged to about 0.3% by its stress, with any steps made between relaxations in fixed cells.", "The space group and the ground state are the bulk crystal's, as are the sizes of the errors in the later notes, though their warnings about the method hold for the layer too.", "The remaining notes are on the crystal's structure and ground state.", "r²SCAN+rVV10 can give a metal moments that are too large, or that the real one lacks, and can choose the wrong order."], "caution": "Some of these results are doubtful; see the notes after them.", "values": {"exfoliation_energy_meV_per_Å2": 73.9, "exfoliation_energy_meV_per_atom": 227, "exfoliation_energy_from_a_better_stacking_meV_per_Å2": 75.0, "layer_band_gap_eV": 0.0, "layer_states_at_fermi_level_per_eV_per_atom": 0.82, "layer_work_function_eV": 3.22, "layer_magnetic_order": "antiferromagnetic", "layer_thickness_between_outermost_nuclei_Å": 6.68, "layer_strain_when_freed_percent": -0.2, "layer_spacing_in_the_crystal_Å": 10.35, "shortest_contact_between_layers_Å": 4.34}, "structure": {"free_layer": {"layer_group_in_its_standard_setting": "p-3m1", "cell": {"a": 4.203, "b": 4.203, "gamma": 120.0}, "columns": ["element", "x", "y", "height_Å", "moment_within_its_sphere_μB"], "atoms": [["La", 0.3333, 0.6667, -3.342, -0.18], ["La", 0.0, 0.0, 0.0, 0.0], ["La", 0.6667, 0.3333, 3.342, 0.18], ["P", 0.6667, 0.3333, -1.797, 0.0], ["P", 0.3333, 0.6667, 1.797, 0.0]], "relaxed_in": "r²SCAN+rVV10"}, "bulk_crystal": {"cell": {"a": 4.209, "c": 10.354}, "sites": [["La", "1a", 0, 0, 0], ["La", "2d", "1/3", "2/3", 0.3265], ["P", "2d", "1/3", "2/3", 0.8272]], "relaxed_in": "r²SCAN+rVV10", "starting_structure": "a calculated one from the Open Quantum Materials Database"}}, "ground_state": {"method": "r²SCAN+rVV10", "program": "dft", "energy_above_hull_meV_per_atom": 47, "magnetic_order": "ferromagnetic"}, "notes_on_the_results": {"notes": ["Those differ slightly, which adds to the error of any difference between the runs, and can by itself fail a check.", "By an estimate from runs of rigid layers, the crystal would gain 1.1 meV/Å² by sliding its layers to another stacking.", "The free layer keeps the order of spins that it has within the crystal, though the crystal as a whole is ferromagnetic, and no other was tried.", "The shortest contact between the crystal's layers is La–La, which may be partly a chemical bond, unlike those in the van der Waals crystals of our tests."]}, "run_times": {"this_property": ["r²SCAN+rVV10 single point, 4 runs (5 atoms, 1,183 k-points, spin-polarised): 23 s to 1.9 min each on 16 vCPUs (AMD EPYC), summing to 3.7 min.", "r²SCAN+rVV10 single point, 3 runs (5 atoms, 169 k-points, spin-polarised, cell with vacuum): 99 s to 6.1 min each on 4 vCPUs, summing to 11 min.", "r²SCAN+rVV10 relaxation in a fixed cell, 5 runs (5 atoms, 169 k-points, spin-polarised, cell with vacuum): from 71 s (3 steps) to 3.3 min (4 steps) on 16 vCPUs (AMD EPYC), summing to 11 min.", "r²SCAN+rVV10 single point with band energies, 2 runs (5 atoms, 169 k-points, bands at 102 k-points, spin-polarised, cell with vacuum): 55 s to 1.9 min each on 16 vCPUs (AMD EPYC).", "Together these used 5.3 vCPU-hours."]}}